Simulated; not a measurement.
{"formula": "Li4GeO4", "space_group": "Cmcm", "property": "point defect", "of": {"defect": "N on O's site", "site": ["O", "8f", 0, 0.2042, 0.5067]}, "method": {"name": "r²SCAN supercell at one k-point, searched from several starting structures in PBEsol, corrected for its size, and set against HSE06's band edges", "program": "VASP 6.6.1, with our DFT code for the band edges and the permittivity, and pydefect 0.10.1 for the correction", "known_error": "Twenty-four acceptors' levels were 0.26 eV from measured ones on average, and mostly too deep; formation energies were 0.5 eV off for Schottky and Frenkel pairs, nearly all in halides, and a like calculation of neutral oxygen vacancies was 0.8 eV off."}, "notes": ["Charges from +1 to −1 were calculated, in a supercell of 72 atoms whose images lie 9.5 Å apart. There, at one mean-value k-point, away from Γ, VASP relaxed twelve defect structures with PBEsol, and then, with r²SCAN, the best at each charge that the defect held. A relaxation stops, often at its first step in the second functional, once it is predicted to gain under 4 meV more in the first or 8 meV in the second, and that gain is counted. One that runs out of steps may have up to 50 meV left. The size correction (after Kumagai and Oba) uses a static permittivity of 6.5 to 7.4 by axis. Of two sites it is on the one that is lowest at a charge of −1, by 0.01 eV in PBEsol. Its other charges were started only there, and on another site its levels may differ.", "Each charge's spin was chosen at a k-point that splits degenerate levels, and in PBEsol unless another came close there, so a higher one may be the true one. Only the nearest neighbours are listed, so longer bonds may be left out. HSE06 often makes so wide a gap too narrow, by a few tenths of an eV or, in the widest, by over 2 eV, so levels may lie further from one edge or both than is given, and one just inside the true gap may be missed. The edges' error also passes into the formation energies of charged states, and of those with a shallow or localised carrier.", "The remaining notes are on the crystal's structure and ground state.", "The gap in r²SCAN is typically 20 to 30% too narrow, by our tests."], "caution": "The crystal's structure or ground state is in some doubt; see the notes after the results.", "values": {"host_band_gap_eV": 6.19, "stable_charges": [1, 0, -1], "transition_levels": [{"charges": "+1/0", "above_valence_band_eV": 1.42, "below_conduction_band_eV": 4.77}, {"charges": "0/-1", "above_valence_band_eV": 3.19, "below_conduction_band_eV": 3.0}], "formation_energy_with_fermi_level_at_valence_band_top_eV": {"+1": 1.18, "0": 2.6, "-1": 5.79}, "formation_energy_with_fermi_level_in_mid_gap_eV": 2.6, "growth_for_these_energies": {"favours_the_defect": "most", "chemical_potentials_from_elements_at_0_K_eV": {"N": -1.03, "O": -3.72}, "in_equilibrium_with": ["elemental Ge", "N₂ gas at 1000 K and 1 bar", "solid Li₂O from the Materials Project"]}, "unpaired_electrons": {"+1": 2, "0": 1, "-1": 0}, "capture_of_a_carrier": {"charge_before": -1, "captures": "hole", "zero_phonon_line_eV": 3.19, "relaxation_energy_eV": 1.15, "mean_phonon_energy_meV": 76, "huang_rhys_factor": 15.1, "classical_barrier_to_nonradiative_capture_eV": 0.91, "emission_peak_if_radiative_eV": 2.05, "emission_width_at_300_K_eV": 0.73}}, "structure": {"cell": {"a": 7.754, "b": 7.307, "c": 6.038}, "sites": [["Li", "8e", 0.1612, 0, 0], ["Li", "8g", 0.1474, 0.2721, 0.25], ["Ge", "4c", 0, 0.6601, 0.25], ["O", "8f", 0, 0.2042, 0.5067], ["O", "8g", 0.1951, 0.5366, 0.25]], "relaxed_in": "r²SCAN", "starting_structure": "a measured one from the Crystallography Open Database"}, "ground_state": {"method": "r²SCAN", "program": "our DFT code", "energy_above_hull_meV_per_atom": 0, "magnetic_order": "none"}, "notes_on_the_results": {"notes": ["Aligned by the mean electrostatic potential, HSE06's valence-band top lies 0.83 eV below r²SCAN's, and its conduction-band bottom 0.31 eV above r²SCAN's, whose gap is 5.05 eV with the supercell's settings. Unless it is said below, a deep level stays put while those edges move, so its depth changes by that edge's shift.", "At a charge of −1, it has 1 Ge at 1.76 Å and 4 Li at 1.93 Å, where O had 1 Ge at 1.77 Å and 4 Li at 1.95 to 1.99 Å. At a charge of 0, with one unpaired electron and 80% of the atoms' spin on one N, it has 1 Ge at 1.83 Å and 4 Li at 2.01 to 2.05 Å, where O had 1 Ge at 1.77 Å and 4 Li at 1.95 to 1.99 Å. At a charge of +1, with two unpaired electrons and 78% of the atoms' spin on one N, it has 1 Ge at 1.94 Å and 4 Li at 2.20 Å, where O had 1 Ge at 1.77 Å and 4 Li at 1.95 to 1.99 Å.", "At a charge of −1 the defect can capture a hole from the valence-band top, which frees 3.19 eV. The atoms then move, by 1.5 amu^½ Å in mass-weighted distance, and give 1.15 eV to phonons, so the emission peaks at 2.05 eV. Of that relaxation, 0.48 eV is the correction for the cell's size, mostly for the ions' polarisation beyond it. The motion and its forces are only those within the cell. By the forces that set off that motion, the phonons' mean energy is 76 meV, and so the Huang–Rhys factor is 15. That makes the band 0.70 eV wide at half its height in the cold, and 0.73 eV at 300 K. The two states' parabolas cross 0.91 eV up, which is the classical barrier to capture without light. Any error in HSE06's gap passes into these energies. Stiff modes rule the phonons' mean energy, so the Huang–Rhys factor is a lower bound. The hole is taken from its band's edge, though by this method it first traps itself in this crystal, by 0.81 eV, which would lower the zero-phonon line by as much. In our tests in GaN, this method's emission peaks were 0.15 to 0.9 eV too low.", "N₂ and O₂ are taken as no richer than at 1000 K and 1 bar, and all else is at 0 K. With the Fermi level less than 0.40 eV below the conduction-band bottom its energy is below zero, so it would form until it had pushed the Fermi level back.", "The remaining notes are on the crystal's structure and ground state.", "Learned potentials relaxed some other structures of this formula and put them higher, and DFT didn't calculate them, so one may still be lower."]}, "run_times": {"this_property": ["Our DFT code, r²SCAN single point (18 atoms, 60 k-points): 8 s on 4 vCPUs (Intel Xeon 6975P-C).", "Our DFT code, HSE06 single point (18 atoms, 32 k-points): 9 s on 16 vCPUs (AMD EPYC 9R45).", "Our DFT code, r²SCAN single point with band energies (18 atoms, 108 k-points, bands at 4 k-points): 9 s on 4 vCPUs (Intel Xeon 6975P-C).", "Our DFT code, r²SCAN DFPT Γ-point phonons, permittivity and Born charges with their ground state (18 atoms, 60 k-points, further k-points of its own for the field's response): 24 s on 16 vCPUs (AMD EPYC).", "pydefect, finite-size charge corrections, 12 runs: 2 to 3 s each on 4 vCPUs, summing to 28 s.", "Its runs, timed or not, include those on the perfect crystal, and any on an element, but not those behind its hull of competing phases."]}}